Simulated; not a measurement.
{"formula": "SrCaZnN2", "space_group": "I4mm", "property": "Seebeck coefficient against doping and temperature", "of": {"carriers": "electrons"}, "method": {"name": "Boltzmann equation at a constant relaxation time, on r²SCAN's bands with spin–orbit coupling", "program": "The DFT code and BoltzTraP2 26.3.1", "known_error": "In our only tests with gaps over 1 eV in r²SCAN, on three oxides and TiCoSb, whose gaps reach 2.2 eV, it fell short of all 14 measured coefficients, typically by a third."}, "notes": ["BoltzTraP2 interpolated the bands from 286 k-points that symmetry leaves distinct, and misses further points near the edges by about 1 meV.", "Each mass is that of one parabolic band with as many electrons and the same conductivity or Seebeck coefficient. Those are of the electrons alone, and count the undoped crystal's own among them.", "The values without an axis are for grains of all orientations side by side.", "While one sign of carrier conducts, the coefficient depends on how the relaxation time changes with energy, and not on its length. The second set of values has scattering in proportion to the density of states, which in doped crystals missed measurements by more, nearly always falling short, and sometimes had the wrong sign.", "Doping only moves the Fermi level in the static crystal's bands, which is crude at 10²¹ per cm³. Phonon drag and polarons are left out, and whether the crystal can be so doped or so heated isn't calculated.", "The remaining notes are on the crystal's structure and ground state.", "The gap in r²SCAN is typically 20 to 30% too narrow, by our tests."], "caution": "Some of these results are doubtful; see the notes after them.", "values": {"net_doping_per_cm3": [1e+18, 1e+19, 1e+20, 1e+21], "seebeck_coefficient_microvolt_per_K": {"300 K": [-621, -428, -256, -104], "600 K": [-748, -550, -354, -172], "900 K": [-622, -601, -406, -215]}, "seebeck_coefficient_with_scattering_by_density_of_states_microvolt_per_K": {"300 K": [-421, -228, -65, -64], "600 K": [-591, -394, -208, -99], "900 K": [-506, -487, -297, -146]}, "seebeck_coefficient_by_axis_microvolt_per_K": {"a": {"300 K": [-650, -456, -274, -102], "600 K": [-745, -547, -350, -159], "900 K": [-556, -583, -388, -193]}, "c": {"300 K": [-554, -362, -204, -114], "600 K": [-757, -560, -370, -218], "900 K": [-828, -650, -454, -270]}}, "conductivity_over_relaxation_time_1e18_per_ohm_m_s": {"300 K": [0.028, 0.28, 2.5, 21], "600 K": [0.022, 0.22, 2.2, 20], "900 K": [0.025, 0.2, 2.0, 20]}, "conductivity_over_relaxation_time_by_axis_1e18_per_ohm_m_s": {"a": {"300 K": [0.029, 0.29, 2.8, 26], "600 K": [0.025, 0.25, 2.5, 24], "900 K": [0.028, 0.22, 2.2, 21]}, "c": {"300 K": [0.026, 0.25, 1.9, 11], "600 K": [0.015, 0.15, 1.5, 14], "900 K": [0.018, 0.16, 1.6, 17]}}, "undoped_seebeck_coefficient_microvolt_per_K": {"600 K": 5, "900 K": -4}, "undoped_seebeck_coefficient_with_scattering_by_density_of_states_microvolt_per_K": {"600 K": -125, "900 K": 76}, "undoped_seebeck_coefficient_by_axis_microvolt_per_K": {"a": {"600 K": 148, "900 K": 129}, "c": {"600 K": -1053, "900 K": -833}}, "undoped_conductivity_over_relaxation_time_1e18_per_ohm_m_s": {"600 K": 0.00018, "900 K": 0.015}, "undoped_conductivity_over_relaxation_time_by_axis_1e18_per_ohm_m_s": {"a": {"600 K": 0.00024, "900 K": 0.019}, "c": {"600 K": 6.6e-05, "900 K": 0.0062}}, "undoped_carriers_of_each_sign_per_cm3": {"600 K": 4200000000000000.0, "900 K": 3.6e+17}, "fermi_level_above_the_conduction_band_bottom_eV": {"300 K": [-0.09, -0.03, 0.03, 0.12], "600 K": [-0.29, -0.17, -0.04, 0.1], "900 K": [-0.49, -0.32, -0.14, 0.06]}, "conductivity_mass_in_electron_masses": {"300 K": [1.0, 1.0, 1.1, 1.3], "600 K": [1.3, 1.3, 1.3, 1.4], "900 K": [1.4, 1.4, 1.4, 1.4]}, "seebeck_mass_in_electron_masses": {"300 K": [2.7, 2.8, 3.3, 3.8], "600 K": [3.6, 3.6, 3.6, 3.8], "900 K": [3.6, 3.6, 3.6, 3.7]}, "highest_power_factor_over_relaxation_time_1e10_W_per_m_K2_s": {"300 K": 24, "600 K": 61, "900 K": 90}, "doping_at_that_power_factor_per_cm3": {"300 K": 6e+20, "600 K": 1e+21, "900 K": 1e+21}, "seebeck_coefficient_at_that_power_factor_microvolt_per_K": {"300 K": -141, "600 K": -172, "900 K": -215}, "gap_of_these_bands_eV": 1.14}, "structure": {"cell": {"a": 3.733, "c": 12.611}, "sites": [["Sr", "2a", 0, 0, 0], ["Ca", "2a", 0, 0, 0.322], ["Zn", "2a", 0, 0, 0.658], ["N", "2a", 0, 0, 0.5134], ["N", "2a", 0, 0, 0.802]], "relaxed_in": "r²SCAN", "starting_structure": "a calculated one from the Open Quantum Materials Database"}, "ground_state": {"method": "r²SCAN", "program": "dft", "energy_above_hull_meV_per_atom": 33, "magnetic_order": "none"}, "notes_on_the_results": {"notes": ["The undoped crystal's own electrons and holes change the coefficient by 10 μV/K or more up to 10¹⁸ per cm³ at 900 K, and the second set's often at heavier doping and lower temperature too. Those values hang on the gap, and on giving electrons and holes the same relaxation time. r²SCAN usually makes a gap too narrow. HSE06 gives these bands a gap of 1.68 eV.", "The bands have a gap of 1.14 eV, against a gap of 1.16 eV without spin–orbit coupling.", "Within 0.3 eV of their bottom, the conduction bands have minima at Γ (one valley), at a point near k = (0.49, 0, 0.01) (4 valleys, 0.05 eV higher) and at the zone-boundary point k = (0.5, 0.5, 0) (2 valleys, 0.15 eV higher). Here k is in the reciprocal axes of the conventional cell. Valleys with a barrier of under 15 meV between them count as one.", "The undoped values hang on the gap, and the coefficient above all on the assumption that electrons and holes have the same relaxation time. At 600 and 900 K the two sets disagree even in its sign, so the bands alone don't settle it. At 600 K they hold only for a perfect crystal, since a real one's defects can outnumber so few carriers. At 600 K the coefficient can be tens of μV/K off, since the sums count no state over 18 kT from the Fermi level. At 300 K the gap is too wide for the sums to give them.", "The highest power factor is sought among the dopings of 10¹⁷ to 10²¹ per cm³ that give the coefficient the carriers' own sign, and leave the Fermi level within 0.5 eV of the gap. At 600 and 900 K it is still rising at one of those limits."]}, "run_times": {"this_property": ["r²SCAN+SOC single point with band energies (5 atoms, 100 k-points, bands at 48 k-points): 26 s on 4 vCPUs (Intel Xeon).", "r²SCAN+SOC single point with band energies, 2 runs (5 atoms, 100 k-points): 6 s (bands at 173 k-points) and 21 s (bands at 101 k-points) on 16 vCPUs.", "BoltzTraP2, band interpolation and Boltzmann transport (5 atoms, 12 bands, 286 irreducible k-points): 8 s on 4 vCPUs (AMD EPYC).", "BoltzTraP2, band interpolation and search for valleys (5 atoms, 12 bands, 286 irreducible k-points): 5 s on 4 vCPUs (AMD EPYC).", "Together these used 9.8 vCPU-minutes."]}}